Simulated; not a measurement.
{"formula": "ZrNiSiP", "space_group": "P4/nmm", "property": "relaxed structure and formation energy", "method": {"name": "r²SCAN", "program": "dft", "known_error": "On magnetic metals in our tests, it missed measured formation enthalpies by 0.08 eV per atom and volumes by 2% on average. Its competing phases and elements may have used any of our builds. Put on one zero, their energies agreed within 0.13 meV per atom in nine of ten, but about one magnetic run in fifty ended in another state."}, "notes": ["A learned potential took the relaxation's first steps, and DFT finished it. No distortion of lower symmetry was looked for, except any that an order of spins or orbitals brings, so the crystal may be unstable against one.", "The hull is built from a list of measured and predicted phases of these elements, in the same method. Most of those were relaxed by a learned potential and then loosely by DFT, which in a few left the potential's cell as it was.", "In our tests the cohesive energies of 22 transition metals missed by 0.4 eV per atom on average, and a compound carries its elements' errors in proportion.", "The states at the Fermi level are averaged over about 0.1 eV.", "Our list of phases has no other structure of this formula, so none was compared."], "caution": "Some of these results are doubtful; see the notes after them.", "values": {"formation_energy_eV_per_atom": -0.917, "energy_above_hull_meV_per_atom": 103, "cohesive_energy_eV_per_atom": 5.52, "band_gap_eV": 0.0, "states_at_fermi_level_per_eV_per_atom": 0.67, "unenhanced_sommerfeld_coefficient_mJ_per_K2_per_mol_of_atoms": 1.59, "density_g_per_cm3": 5.9, "volume_Å3_per_atom": 14.71, "magnetic_order": "ferromagnetic", "kind_of_order_is_decided_in_this_method": false, "net_moment_μB_per_formula_unit": 0.33, "dimensions_of_bonding": 3, "is_polar": false, "nearest_neighbours_Å": {"Ni–P": 2.27, "Si–Si": 2.53, "Zr–P": 2.72}, "neighbours": {"Zr": "4 P at 2.72 Å, 4 Si at 2.82 Å, 4 Ni at 3.01 Å and 4 Zr at 3.58 Å", "Ni": "4 P at 2.27 Å, 4 Ni at 2.53 Å and 4 Zr at 3.01 Å [NiP₄ tetrahedron, angles 104 to 112°]", "Si": "4 Si at 2.53 Å and 4 Zr at 2.82 Å", "P": "4 Ni at 2.27 Å and 4 Zr at 2.72 Å"}, "lowest_mixture_of_other_formulas": [{"formula": "Zr2NiP2", "space_group": "P6_3/mmc", "share_of_atoms": 0.625, "formation_energy_eV_per_atom": -1.42, "structure_is_from": "the Materials Project"}, {"formula": "NiSi2", "space_group": "Fm-3m", "share_of_atoms": 0.375, "formation_energy_eV_per_atom": -0.351, "structure_is_from": "the Materials Project"}], "energy_above_that_mixture_meV_per_atom": 103}, "structure": {"origin_choice": 2, "cell": {"a": 3.577, "c": 9.2}, "sites": [["Zr", "2c", 0.25, 0.25, 0.2628], ["Ni", "2a", 0.75, 0.25, 0], ["Si", "2b", 0.75, 0.25, 0.5], ["P", "2c", 0.25, 0.25, 0.8474]], "relaxed_in": "r²SCAN", "before_relaxation": {"source": "a calculated one from the Alexandria database", "space_group": "P4/nmm", "origin_choice": 2, "cell": {"a": 3.598, "c": 9.198}, "sites": [["Zr", "2c", 0.25, 0.25, 0.262], ["Ni", "2a", 0.75, 0.25, 0], ["Si", "2b", 0.75, 0.25, 0.5], ["P", "2c", 0.25, 0.25, 0.8443]]}}, "notes_on_the_results": {"notes": ["Another state ties with parallel spins, which are shown by convention.", "Through its 4 P, Zr shares edges with 4 Zr and 4 Ni, and corners with 4 Zr (Zr–P–Zr 136°) and 8 Ni. Through its 4 P, Ni shares edges with 4 Zr and 4 Ni, and corners with 8 Zr and 4 Ni (Ni–P–Ni 104°). That count leaves out Si.", "The formation energy is relative to ω-Zr (lower in r²SCAN than its usual form), ferromagnetic fcc Ni, diamond Si and black P (measured enthalpies usually start from red P or else from white P, which lies higher).", "The magnetic order is undecided, since the lowest states are too close to rank with confidence. DFT often gives a metal weak moments that the real one lacks, so this one's may not be real."]}, "run_times": {"relaxation_and_ground_state": ["The learned potential PET-OMat, first guess at the structure, which DFT may not use (8 atoms): 7 s on 4 vCPUs (Intel Xeon).", "r²SCAN single point, 8 runs: from 6 s (8 atoms, 256 k-points, light settings) to 28 s (16 atoms, 128 k-points, spin-polarised, light settings) on 4 vCPUs, summing to 1.9 min.", "r²SCAN single point, 5 runs (16 atoms, spin-polarised): from 7 s to 20 s (both of those: 128 k-points, light settings) on 16 vCPUs, summing to 74 s.", "r²SCAN relaxation (8 atoms, 324 k-points, spin-polarised, 6 steps): 11 s on 16 vCPUs (AMD EPYC).", "r²SCAN single point with band energies (8 atoms, 784 k-points, bands at 178 k-points, spin-polarised): 10 s on 16 vCPUs (AMD EPYC).", "Together these used 33 vCPU-minutes."]}}